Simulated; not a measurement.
{"formula": "Ba3In2O6", "space_group": "I4/mmm", "property": "elastic stiffness", "method": {"name": "r²SCAN, from the stresses under strains of about 1% with the atoms relaxed, at 0 K", "program": "dft", "known_error": "In our tests of r²SCAN on semiconductors and insulators without moments, the bulk modulus was typically 6% from the measured one (167 crystals), and the shear modulus 4%, mostly too high (57)."}, "notes": ["The constants are the independent ones, in Voigt's notation, with x along a and y in the plane of a and b.", "The first three moduli are a polycrystal's, as Hill's means of Reuss's and Voigt's bounds, and they give the sound speeds and the Debye temperature. The hydrostatic bulk modulus is a single crystal's, in the limit of zero pressure. The minimum conductivity is Cahill's estimate of what vibrations alone would carry in the same solid fully disordered, at high temperature, and isn't the crystal's.", "An elastically stable crystal can still have unstable vibrations.", "The remaining notes are on the crystal's structure and ground state.", "The gap of an oxide of Zn, Cd, In or tetravalent Sn in r²SCAN is often half the real one."], "values": {"bulk_modulus_GPa": 100, "shear_modulus_GPa": 41.8, "young_modulus_GPa": 110, "poisson_ratio": 0.32, "elastically_stable": true, "elastic_constants_GPa": {"C11": 149, "C12": 108, "C13": 59.2, "C33": 159, "C44": 41.0, "C66": 68.2}, "density_g_per_cm3": 6.41, "hydrostatic_bulk_modulus_GPa": 99.9, "bulk_modulus_bounds_GPa": [99.9, 101], "shear_modulus_bounds_GPa": [38.3, 45.4], "universal_anisotropy_index": 0.93, "bulk_over_shear_modulus": 2.4, "young_moduli_along_x_y_z_GPa": [68.6, 68.6, 131], "linear_compressibilities_along_x_y_z_per_TPa": [2.95, 2.95, 4.1], "longitudinal_sound_speed_km_per_s": 4.94, "transverse_sound_speed_km_per_s": 2.56, "mean_sound_speed_km_per_s": 2.86, "debye_temperature_K": 329, "minimum_lattice_thermal_conductivity_W_per_m_K": 0.83}, "structure": {"cell": {"a": 4.203, "c": 21.652}, "sites": [["Ba", "2a", 0, 0, 0], ["Ba", "4e", 0, 0, 0.1831], ["In", "4e", 0, 0, 0.3977], ["O", "4e", 0, 0, 0.3016], ["O", "8g", 0, 0.5, 0.084]], "relaxed_in": "r²SCAN", "starting_structure": "a measured one from the Crystallography Open Database"}, "ground_state": {"method": "r²SCAN", "program": "dft", "energy_above_hull_meV_per_atom": 0, "magnetic_order": "none"}, "run_times": {"this_property": ["r²SCAN relaxation in a fixed cell for the elastic constants, 2 runs (11 atoms, 100 k-points, 6 steps): 15 to 23 s each on 16 vCPUs.", "r²SCAN relaxation in a fixed cell for the elastic constants, 3 runs (11 atoms, 100 k-points): from 49 s (4 steps) to 80 s (7 steps) on 4 vCPUs, summing to 3.3 min.", "Together these used 23 vCPU-minutes."]}}